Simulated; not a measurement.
{"formula": "Ba4BiP2", "space_group": "I-42d", "property": "relaxed structure and formation energy", "method": {"name": "r²SCAN+rVV10", "program": "our DFT code"}, "notes": ["A learned potential took the relaxation's first steps, and DFT finished it. No distortion of lower symmetry was looked for, except any that an order of spins or orbitals brings, so the crystal may be unstable against one.", "The values with spin–orbit coupling rest on a further run, with no atom moved and the spins started along c. All the others leave it out. In our tests on six compounds, our DFT code and VASP differed by 0.01 eV per atom on average in the coupling's effect on the formation energy.", "The hull is built from a list of measured and predicted phases of these elements, in the same method. Most of those were relaxed by a learned potential and then loosely by DFT, which in a few left the potential's cell as it was.", "Without spin–orbit coupling, which lowers free atoms of Tl, Pb, Bi and Po, the cohesive energy is too high.", "The states at the Fermi level are averaged over about 0.1 eV.", "The formation energy is relative to bcc Ba, rhombohedral Bi and black P (measured enthalpies usually start from red P or else from white P, which lies higher).", "Our list of phases has no other structure of this formula, so none was compared."], "caution": "Some of these results are doubtful; see the notes after them.", "structure": {"cell": {"a": 10.041, "c": 9.992}, "sites": [["Ba", "16e", 0.0742, 0.1718, 0.3162], ["Bi", "4a", 0, 0, 0], ["P", "8d", 0.3754, 0.25, 0.125]], "relaxed_in": "r²SCAN+rVV10", "before_relaxation": {"source": "a calculated one from the Alexandria database", "space_group": "I-42d", "cell": {"a": 10.218, "c": 10.1}, "sites": [["Ba", "16e", 0.069, 0.1741, 0.3196], ["Bi", "4a", 0, 0, 0], ["P", "8d", 0.3821, 0.25, 0.125]]}}, "values": {"formation_energy_eV_per_atom": -1.162, "energy_above_hull_meV_per_atom": 89, "cohesive_energy_eV_per_atom": 3.81, "band_gap_eV": 0.0, "states_at_fermi_level_per_eV_per_atom": 0.95, "unenhanced_sommerfeld_coefficient_mJ_per_K2_per_mol_of_atoms": 2.24, "density_g_per_cm3": 5.41, "volume_Å3_per_atom": 35.98, "magnetic_order": "ferromagnetic", "kind_of_order_is_decided_in_this_method": false, "net_moment_μB_per_formula_unit": 0.54, "formation_energy_with_spin_orbit_eV_per_atom": -1.181, "band_gap_with_spin_orbit_eV": 0.0, "dimensions_of_bonding": 3, "is_polar": false, "nearest_neighbours_Å": {"Ba–P": 3.22, "Ba–Bi": 3.44}, "neighbours": {"Ba": "4 P at 3.22 to 3.66 Å and 2 Bi at 3.44 and 3.68 Å [BaP₄, with angles of 82 to 158°]", "Bi": "8 Ba (4 at 3.44 and 4 at 3.68 Å)", "P": "8 Ba at 3.22 to 3.66 Å"}, "shortest_distances_of_other_pairs_Å": {"Ba–Ba": 3.72}, "lowest_mixture_of_other_formulas": [{"formula": "Ba5P4", "space_group": "Cmce", "share_of_atoms": 0.514, "formation_energy_eV_per_atom": -1.291, "structure_is_from": "the Materials Project"}, {"formula": "Ba3BiP", "space_group": "Pnma", "share_of_atoms": 0.286, "formation_energy_eV_per_atom": -1.223, "structure_is_by_analogy": true}, {"formula": "Ba4Bi3", "space_group": "Pbam", "share_of_atoms": 0.2, "formation_energy_eV_per_atom": -1.189, "structure_is_by_analogy": true}], "energy_above_that_mixture_meV_per_atom": 89}, "notes_on_the_results": {"notes": ["In a separate calculation of its elastic constants at 0 K, a strain lowered the structure's energy, so it came out mechanically unstable. These values are for it undistorted.", "Through its 4 P, Ba shares a face with 1 Ba, edges with 5 Ba, and corners with 15 Ba (Ba–P–Ba 69 to 164°). That count leaves out Bi.", "The Ba₄Bi₃ in the mixture lies 22 meV per atom below a measured form, which is in space group I-43d (COD 4344123).", "The magnetic order is undecided, since the lowest states are too close to rank with confidence. DFT often gives a metal weak moments that the real one lacks, so this one's may not be real.", "Its states at the Fermi level have no value with spin–orbit coupling, since the ground state and the further runs with it and without it don't all have the same net moment, which may or may not be the coupling's doing.", "The moments vanish in a run with spin–orbit coupling, so the magnetic order that is given may exist only without it."], "on_the_method": {"known_error": "On compounds with a large volume per atom in our tests, it missed measured formation enthalpies by 0.06 eV per atom and volumes by 1.7% on average. Its competing phases and elements may have used any of our builds. Put on one zero, their energies agreed within 0.13 meV per atom in nine of ten, but about one magnetic run in fifty ended in another state."}}, "run_times": {"relaxation_and_ground_state": ["The learned potential PET-MAD, first guess at the structure, which DFT may not use (14 atoms): 18 s on 4 vCPUs (AMD EPYC).", "Our DFT code, r²SCAN+rVV10 single point, 2 runs (14 atoms): 18 s (4×4×4 k-mesh, light settings) and 40 s (3×3×3 k-mesh, spin-polarised) on 4 vCPUs (Intel Xeon).", "Our DFT code, r²SCAN+rVV10 single point, 4 runs (spin-polarised, light settings): from 15 s to 22 s (both of those: 14 atoms, 4×4×4 k-mesh) on 16 vCPUs, summing to 71 s.", "Our DFT code, r²SCAN+rVV10 relaxation, 3 runs (14 atoms): from 22 s (192 k-points, 2 steps) to 71 s (192 k-points, spin-polarised, 2 steps) on 16 vCPUs (Intel Xeon), summing to 2.5 min.", "Our DFT code, r²SCAN+rVV10 single point with band energies (14 atoms, 192 k-points, bands at 59 k-points, spin-polarised): 77 s on 16 vCPUs (Intel Xeon).", "Our DFT code, r²SCAN+rVV10 single point with density of states (14 atoms, 32 k-points, 256-point k-mesh for the density of states, spin-polarised): 27 s on 16 vCPUs (Intel Xeon).", "Our DFT code, r²SCAN+rVV10+SOC single point with density of states, 2 runs (14 atoms, 32 k-points, 256-point k-mesh for the density of states): 66 to 79 s each on 16 vCPUs (Intel Xeon).", "Our DFT code, r²SCAN+rVV10+SOC single point with density of states (14 atoms, 32 k-points, 256-point k-mesh for the density of states): 7.2 min on 16 vCPUs (Intel Xeon).", "Together these used 4.1 vCPU-hours."]}}